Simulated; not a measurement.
{"formula": "ZnO", "space_group": "R3m", "property": "electric field gradients and quadrupole couplings", "method": {"name": "r²SCAN", "program": "dft", "known_error": "In our tests on 74 crystals, 83 quadrupole couplings of various elements lay typically 10% from the measured ones, and within 25% four times in five, though small ones can be far off."}, "notes": ["The gradients are for atoms at rest. Vzz is the tensor's principal value of largest size. A coupling is the size of eQVzz/h, for the isotope's tabulated quadrupole moment Q (Stone, IAEA, INDC(NDS)-0833, 2021). A site's number counts its element's sites in the structure's order.", "The remaining notes are on the crystal's structure and ground state.", "The gap of an oxide of Zn, Cd, In or tetravalent Sn in r²SCAN is often half the real one."], "values": {"sites": {"Zn1": {"Vzz_1e21_V_per_m2": 0.25, "asymmetry": 0.0, "Vzz_axis": "along c (towards a neighbouring O)", "isotope": "67Zn", "quadrupole_coupling_size_MHz": 0.748, "highest_NQR_line_MHz": 0.224}, "Zn2": {"Vzz_1e21_V_per_m2": 0.42, "asymmetry": 0.0, "Vzz_axis": "along c (towards a neighbouring O)", "isotope": "67Zn", "quadrupole_coupling_size_MHz": 1.23, "highest_NQR_line_MHz": 0.368}, "Zn3": {"Vzz_1e21_V_per_m2": 0.2, "asymmetry": 0.0, "Vzz_axis": "along c (towards a neighbouring O)", "isotope": "67Zn", "quadrupole_coupling_size_MHz": 0.594, "highest_NQR_line_MHz": 0.178}, "O1": {"Vzz_1e21_V_per_m2": 0.01, "asymmetry": 0.0, "isotope": "17O", "quadrupole_coupling_size_MHz": 0.006, "highest_NQR_line_MHz": 0.0018}, "O2": {"Vzz_1e21_V_per_m2": -0.121, "asymmetry": 0.0, "isotope": "17O", "quadrupole_coupling_size_MHz": 0.075, "highest_NQR_line_MHz": 0.022}, "O3": {"Vzz_1e21_V_per_m2": -0.121, "asymmetry": 0.0, "isotope": "17O", "quadrupole_coupling_size_MHz": 0.075, "highest_NQR_line_MHz": 0.022}}}, "structure": {"cell": {"a": 3.229, "c": 23.531}, "sites": [["Zn", "3a", 0, 0, 0], ["Zn", "3a", 0, 0, 0.2221], ["Zn", "3a", 0, 0, 0.4444], ["O", "3a", 0, 0, 0.0839], ["O", "3a", 0, 0, 0.3062], ["O", "3a", 0, 0, 0.5283]], "relaxed_in": "r²SCAN", "starting_structure": "a calculated one from the Open Quantum Materials Database"}, "ground_state": {"method": "r²SCAN", "program": "dft", "energy_above_hull_meV_per_atom": 0, "magnetic_order": "none"}, "run_times": {"this_property": ["r²SCAN single point with electric field gradients (6 atoms, 675 k-points): 8 s on 4 vCPUs (AMD EPYC)."]}}